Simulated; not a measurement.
{"material": "amorphous Al₂SiO₅", "defect": "Co in place of Al", "method": "These results are calculated by density functional theory, in the hybrid HSE06 unless a key names another functional. The film is modelled by 6 periodic cells, with no surface, which were chosen from 8 for a low energy, a wide gap and few dangling bonds. First the learned potential PET-MAD-S 1.6 quenched them from the melt at about 70 K/ps, with springs to keep hot anions from pairing. r²SCAN then aged each by keeping whichever of over 100 local disturbances lowered it, and r²SCAN+rVV10 relaxed it to zero stress. Plain r²SCAN then relaxed its atoms once more. Each site is a random Al atom of a cell. The film only relaxes about the defect, and isn't melted or annealed with it, so an impurity that was there during growth may be bonded otherwise. Our plane-wave PAW DFT code relaxed each charge at fixed volume and spin, first in r²SCAN (500 eV) from distorted starts and from the neighbouring charges' structures, and then in HSE06 (450 eV) from the best of those, at the k-point (¼, ¼, ¼), with Γ too for the band edges. Spin–orbit coupling and zero-point motion are left out. Charged cells have Kumagai and Oba's correction, and vertical levels that of Gake et al., both in our own code, with the film's dielectric constants from perturbation theory in r²SCAN, at Γ in one to three of its cells.", "known_error": "In our tests, mostly on vacancies, H and main-group guests in oxides and nitrides, a site's thermodynamic level in HSE06 moved by 0.05 eV in VASP at the same structures (root mean square), by 0.2 in a cell four times as large, and by 0.2 with 60% more starts, which moved a mean of six sites by 0.1. Most hardly moved, and a few by 1 eV or more. Those starts moved HSE06's vertical levels by 0.4 eV, and formation energies in both HSE06 and r²SCAN by 0.2, apart from two sites in Si₃N₄. Where we compared them, HSE06's gaps of such cells lay from about 1.5 eV under measured ones (SiO₂ and AlN) to about 1 over (Nb₂O₅), so whether a level near an edge is in a real film's gap isn't settled.", "check_against_measurements": "In HSE06, eleven vertical levels in amorphous oxides were 0.9 eV from measured absorption, photoemission and detrapping energies (root mean square), which misses our bar of 0.6, though an absorption also has the attraction that these leave out. The error in a change was 1.2 eV, against 2.1 for predicting none. HSE06's thermodynamic levels in two silicate glasses failed against redox potentials in melts: under 80% of pairs were in order, and changes were worse than predicting none. A melt compensates each charge and these cells don't, and the errors follow the defect's charge, by about 1 eV for each unit.", "warnings": ["Some of these results are doubtful; see the notes after them."], "definitions": "A level is the Fermi level at which two relaxed charges are equal in energy, whatever barrier lies between them. A vertical level keeps the atoms of its first charge, and has no attraction between electron and hole. Each method's edges are its own highest filled and lowest empty levels of the same cell with nothing added. They can be tail states, and they and the film's own traps can lie on the miscoordinated atoms that a fast quench leaves. U is the level at which a charge gains an electron less that at which it loses one. It is given only at sites where every carrier is on or beside the defect, and the spin on the Co changes in both steps with no bond between anions made or broken, so its mean needn't be the difference of the mean levels. A carrier counts as spread if under about half of it lies in a sphere of 15 atoms' volume. So small a cell can't hold a shallow, hydrogen-like state. A state with no unpaired electron is spin-restricted. Each method has its own state of each charge, which is the lowest that it found, except that one with a spread carrier has to be 0.7 eV lower to count, and one with a carrier trapped elsewhere 0.5 eV. Charges that weren't tried can be lower, as the film itself can trap further carriers. A bond is any contact within 0.45 Å of the covalent radii's sum that no third atom bridges at over 80°. Formation energies have the Fermi level at the method's own valence edge, and exchange atoms with fcc Co and fcc Al. They leave out what the glass itself gained, where undoing the defect shows a gain. If the Co held all the change, its formal valence would be the charge plus 3. An atom's spin or share is that in its Voronoi cell.", "charges_tried": ["+1", "0", "−1", "−2"], "site": "6 of 6", "place_angstrom": [4.52, 2.44, 5.74], "bonds_of_the_Al_that_was_there_in_r2scan": "O at 1.72, O at 1.77, O at 1.82, O at 1.89 Å", "the_host_cells_atoms_by_number_of_bonds_in_r2scan": {"Al": {"4": 16, "5": 12}, "O": {"2": 30, "3": 40}, "Si": {"4": 14}}, "structure_before_relaxing_made_from_the_r2scan_host": {"lattice_angstrom": [[10.756, -0.027, -0.294], [-0.025, 11.6, -0.233], [-0.302, -0.238, 11.063]], "positions_angstrom": {"Al1": [3.7, 5.44, 9.63], "Al2": [6.23, 11.25, 5.33], "Al3": [1.6, 9.46, 2.93], "Al4": [10.2, 5.68, 7.86], "Al5": [1.47, 8.46, 7.43], "Al6": [0.37, 2.88, 9.09], "Al7": [8.28, 5.24, 5.98], "Al8": [6.31, 8.05, 1.37], "Al9": [2.16, 4.86, 0.36], "Al10": [10.16, 1.67, 4.22], "Al11": [3.55, 9.55, 9.63], "Al12": [0.6, 6.33, 2.18], "Al13": [3.62, 1.54, 2.77], "Al14": [4.08, 5.71, 5.46], "Al15": [8.96, 6.62, -0.29], "Al16": [0.92, 7.25, 9.82], "Al17": [1.61, 6.89, 4.69], "Al18": [8.89, 1.44, 1.36], "Al19": [6.4, 11.24, 2.11], "Al20": [2.3, 0.08, 4.79], "Al21": [10.54, 3.34, 0.12], "Al22": [7.59, 9.15, 4.2], "Al23": [10.59, 11.25, 8.12], "Al24": [3.98, 10.25, 1.8], "Al25": [8.38, 6.52, 2.61], "Al26": [1.57, 1.5, 6.78], "Al27": [7.94, 3.71, 8.82], "O28": [10.15, 5.16, 5.93], "O29": [2.06, 5.95, 10.19], "O30": [6.15, 1.55, 5.4], "O31": [7.86, 4.78, 10.47], "O32": [4.34, 1.95, 10.14], "O33": [0.55, 1.34, 8.21], "O34": [8.7, 1.38, 5.02], "O35": [0.85, 1.13, 5.23], "O36": [7.33, 5.46, 1.78], "O37": [0.73, 4.38, 8.18], "O38": [0.91, 10.24, 4.43], "O39": [10.05, 0.82, 2.66], "O40": [5.68, 9.67, 1.6], "O41": [4.01, 2.84, 1.74], "O42": [4.5, 1.97, 7.45], "O43": [2.85, 10.75, 3.15], "O44": [10.93, 9.98, 6.81], "O45": [7.53, 3.79, 5.47], "O46": [6.48, 8.93, 5.52], "O47": [2.91, 9.05, 6.61], "O48": [7.57, 0.45, 1.4], "O49": [0.72, 5.58, 3.87], "O50": [8.55, 4.98, 7.77], "O51": [9.98, 6.33, 9.64], "O52": [4.97, 8.73, 10.13], "O53": [4.62, 10.82, 5.7], "O54": [7.49, 8.03, 2.77], "O55": [8.89, 5.62, 3.96], "O56": [4.78, 0.3, 2.25], "O57": [3.07, 10.34, 0.15], "O58": [0.81, 10.67, 1.45], "O59": [1.17, 3.09, 10.63], "O60": [0.91, 8.56, 0.13], "O61": [3.37, 6.75, 4.04], "O62": [2.13, 3.08, 6.52], "O63": [3.39, 4.72, 8.12], "O64": [10.51, 1.47, 0.44], "O65": [7.72, 6.84, 6.01], "O66": [2.46, 0.01, 6.62], "O67": [9.64, 6.78, 1.37], "O68": [3.65, 4.31, 11.01], "O69": [7.4, 7.72, -0.21], "O70": [4.5, 4.09, 5.25], "O71": [9.25, 9.3, 4.67], "O72": [5.19, 6.23, 9.57], "O73": [7.98, 2.1, 7.43], "O74": [9.51, 3.05, 9.51], "O75": [3.52, 1.48, 4.55], "O76": [1.89, 1.41, 2.39], "O77": [8.84, 3.21, 1.08], "O78": [2.42, 6.11, 1.73], "O79": [3.88, 10.71, 8.41], "O80": [5.09, 6.79, 6.32], "O81": [6.61, 7.99, 8.13], "O82": [2.16, 8.56, 9.12], "O83": [0.73, 8.02, 5.75], "O84": [0.52, 7.11, 8.06], "O85": [2.28, 5.75, 6.07], "O86": [10.27, 3.33, 3.86], "O87": [9.01, 0.02, 8.82], "O88": [6.41, 0.77, 9.01], "O89": [6.9, 10.75, 3.74], "O90": [5.02, 6.96, 1.79], "O91": [0.49, 4.81, 1.18], "O92": [7.39, 11.21, 6.59], "O93": [6.25, 3.36, 8.94], "O94": [0.96, 7.85, 3.17], "O95": [6.31, 3.35, 0.64], "O96": [0.62, 10.74, 9.84], "O97": [3.12, 8.65, 2.15], "Si98": [3.58, 10.49, 6.85], "Si99": [-0.05, 9.46, 5.51], "Si100": [6.43, 7.64, 6.51], "Si101": [3.56, 7.09, 2.4], "Si102": [1.43, 10.06, -0.04], "Si103": [7.59, 4.28, 0.76], "Si104": [5.33, 2.02, 8.82], "Si105": [2.13, 4.52, 7.2], "Si106": [0.58, 0.71, 1.92], "Si107": [10.25, 4.82, 4.34], "Si108": [7.6, 2.24, 5.79], "Si109": [7.7, 0.53, 8.07], "Si110": [5.96, 7.61, 9.55], "Si111": [4.73, 3.16, 0.37], "Co112": [4.52, 2.44, 5.74]}}, "gap_in_hse06_ev": 5.57, "gap_in_r2scan_ev": 4.43, "levels": [{"charges": "+1/0", "above_valence_edge_in_hse06_ev": 0.53, "below_conduction_edge_in_hse06_ev": 5.04, "above_valence_edge_in_r2scan_ev": 0.26, "notes_on_hse06": ["Here the spin changes on the atoms beside the Co, and hardly on the Co itself."]}, {"charges": "0/−1", "above_valence_edge_in_hse06_ev": 3.15, "below_conduction_edge_in_hse06_ev": 2.42, "above_valence_edge_in_r2scan_ev": 2.63}, {"charges": "−1/−2", "above_valence_edge_in_hse06_ev": 5.99, "below_conduction_edge_in_hse06_ev": -0.42, "above_valence_edge_in_r2scan_ev": 4.82, "notes_on_hse06": ["Here it lies above the conduction edge, so charge −2 is at best metastable."]}], "vertical_levels": [{"from_charge": "+1", "to_charge": "0", "above_valence_edge_in_hse06_ev": 1.82, "below_conduction_edge_in_hse06_ev": 3.75}, {"from_charge": "0", "to_charge": "+1", "above_valence_edge_in_hse06_ev": -0.56, "below_conduction_edge_in_hse06_ev": 6.13, "notes_on_hse06": ["Here it lies within the valence band."]}, {"from_charge": "0", "to_charge": "−1", "above_valence_edge_in_hse06_ev": 4.43, "below_conduction_edge_in_hse06_ev": 1.14}, {"from_charge": "−1", "to_charge": "0", "above_valence_edge_in_hse06_ev": 1.53, "below_conduction_edge_in_hse06_ev": 4.04}, {"from_charge": "−2", "to_charge": "−1", "above_valence_edge_in_hse06_ev": 3.82, "below_conduction_edge_in_hse06_ev": 1.75}], "u_by_charge_in_hse06_ev": {"−1": 2.85}, "states_in_hse06": [{"charge": "+1", "unpaired_electrons": 5, "carriers": "on or beside the defect", "lowest_of_the_charges_tried_at_fermi_levels": "below 0.53 eV", "formation_energy_in_r2scan_ev": 5.1, "correction_included_in_hse06_ev": 0.35, "bonds_of_the_added_Co": "O at 1.77, O at 1.86, O at 1.87, O at 1.96 Å", "atoms_with_most_spin": [{"atom": "Co112", "spin": 3.23}, {"atom": "O70", "spin": 0.93, "from_the_added_atom_angstrom": 1.9, "bonds": "Al at 1.82, Co at 1.87 Å"}, {"atom": "O42", "spin": 0.33, "from_the_added_atom_angstrom": 1.8, "bonds": "Si at 1.64, Co at 1.77 Å"}, {"atom": "O75", "spin": 0.2, "from_the_added_atom_angstrom": 1.9, "bonds": "Al at 1.78, Co at 1.86, Al at 1.89 Å"}], "unpaired_electrons_tried_in_either_method": [1, 3, 5], "starts": {"HSE06": 1, "r²SCAN": 13}, "largest_force_ev_per_angstrom": 0.03, "relaxed_positions_of_atoms_that_moved_over_0.15_angstrom": {"Al14": [4.03, 5.88, 5.49], "O45": [7.37, 3.83, 5.53], "Si104": [5.41, 1.98, 8.95], "Co112": [4.41, 2.33, 5.85]}}, {"charge": "0", "unpaired_electrons": 4, "carriers": "on or beside the defect", "lowest_of_the_charges_tried_at_fermi_levels": "above 0.53 eV and below 3.15 eV", "formation_energy_in_r2scan_ev": 5.36, "bonds_of_the_added_Co": "O at 1.75, O at 1.84, O at 1.98, O at 2.05, O at 2.37 Å", "atoms_with_most_spin": [{"atom": "Co112", "spin": 3.18}, {"atom": "O70", "spin": 0.37, "from_the_added_atom_angstrom": 1.7, "bonds": "Al at 1.72, Co at 1.75 Å"}, {"atom": "O42", "spin": 0.18, "from_the_added_atom_angstrom": 1.8, "bonds": "Si at 1.61, Co at 1.84 Å"}], "unpaired_electrons_tried_in_either_method": [0, 2, 4], "starts": {"HSE06": 1, "r²SCAN": 11}, "largest_force_ev_per_angstrom": 0.024, "relaxed_positions_of_atoms_that_moved_over_0.15_angstrom": {"Co112": [4.42, 2.56, 5.83]}}, {"charge": "−1", "unpaired_electrons": 3, "carriers": "on or beside the defect", "lowest_of_the_charges_tried_at_fermi_levels": "above 3.15 eV", "formation_energy_in_r2scan_ev": 7.99, "correction_included_in_hse06_ev": 0.19, "bonds_of_the_added_Co": "O at 1.85, O at 2.00, O at 2.09, O at 2.09 Å", "atoms_with_most_spin": [{"atom": "Co112", "spin": 2.74}], "unpaired_electrons_tried_in_either_method": [1, 3], "starts": {"HSE06": 1, "r²SCAN": 17}, "largest_force_ev_per_angstrom": 0.036, "relaxed_positions_of_atoms_that_moved_over_0.15_angstrom": {"Al10": [10.36, 1.69, 4.37], "Al14": [4.06, 5.91, 5.47], "Al18": [8.95, 1.5, 1.52], "Al23": [10.7, 11.36, 8.06], "Al26": [2.13, 1.57, 6.93], "O30": [6.27, 1.44, 5.49], "O33": [0.81, 1.39, 8.22], "O34": [8.86, 1.36, 5.09], "O35": [1.04, 1.18, 5.38], "O39": [10.19, 0.87, 2.75], "O42": [4.1, 1.87, 7.61], "O48": [7.63, 0.49, 1.53], "O53": [4.73, 10.67, 5.74], "O62": [2.1, 3.23, 6.44], "O66": [2.54, -0.12, 6.61], "O70": [4.57, 4.37, 5.12], "O76": [1.98, 1.42, 2.23], "O80": [5.0, 6.98, 6.4], "O93": [6.17, 3.26, 8.82], "Co112": [4.55, 2.62, 5.71]}}, {"charge": "−2", "unpaired_electrons": 2, "carriers": "on or beside the defect", "formation_energy_in_r2scan_ev": 12.81, "correction_included_in_hse06_ev": 0.85, "bonds_of_the_added_Co": "O at 1.81, O at 1.96, O at 2.28, Al at 2.62 Å", "atoms_with_most_spin": [{"atom": "Co112", "spin": 1.97}], "other_minima": [{"uncorrected_energy_over_this_in_hse06_ev": 0.2, "unpaired_electrons": 4, "carriers": "some trapped elsewhere in the film"}, {"uncorrected_energy_over_this_in_hse06_ev": 0.22, "unpaired_electrons": 2}], "unpaired_electrons_tried_in_either_method": [0, 2, 4], "starts": {"HSE06": 3, "r²SCAN": 21}, "largest_force_ev_per_angstrom": 0.039, "relaxed_positions_of_atoms_that_moved_over_0.15_angstrom": {"Al6": [0.46, 2.79, 9.0], "Al14": [4.04, 5.99, 5.41], "Al26": [3.4, 1.86, 6.32], "O30": [6.39, 1.39, 5.38], "O32": [4.4, 1.88, 10.28], "O34": [9.0, 1.27, 5.25], "O35": [1.07, 1.25, 4.74], "O42": [4.52, 1.82, 7.64], "O45": [7.68, 3.62, 5.52], "O47": [2.76, 9.17, 6.58], "O53": [4.73, 10.69, 5.81], "O61": [3.27, 6.99, 4.04], "O62": [2.24, 3.14, 6.4], "O65": [7.45, 6.62, 6.07], "O66": [2.62, 0.18, 6.56], "O70": [4.67, 4.63, 4.74], "O73": [8.01, 1.99, 7.55], "O76": [2.0, 1.38, 2.14], "O80": [4.87, 7.08, 6.44], "O86": [10.11, 3.37, 3.84], "O87": [9.01, -0.13, 8.92], "O88": [6.45, 0.66, 9.14], "O93": [6.3, 3.24, 9.04], "Si104": [5.38, 1.91, 8.97], "Si108": [7.78, 2.07, 5.88], "Si109": [7.73, 0.41, 8.17], "Co112": [5.29, 2.94, 4.86]}}], "notes_on_the_results": {"warnings": ["HSE06 often shares a hole between two O in silica, as at five of our six sites of Al there, where spin resonance finds it on one."]}}